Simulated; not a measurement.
{"material": "amorphous SiO₂/largely crystalline HfO₂ with an oxide layer of 50% Dy and 50% Sm", "family": "dipole layers between amorphous silica and largely crystalline hafnia", "design": {"dopant": "Dy", "codopant": "Sm", "share": 50}, "added_cations_1e14_per_cm2": {"Dy": 3.63, "Sm": 3.63}, "method": "Learned potentials made this structure. NEP89 quenched the two films, and PET-MAD relaxed them, and then, with every mass set to 25 u, melted the middle of the stack at 5000 K, held it at 3200 K for 4.5 ps, cooled it to 1400 K in 9 ps and then to 100 K, and relaxed it. r²SCAN in our DFT code at 500 eV (PAW, Γ point, dipole correction) then relaxed it for up to 12 steps, towards 0.12 eV/Å. Atoms tagged 0 stayed where the potentials put them, and those tagged 2 moved as one body. The undoped stacks' and crystalline oxides' values were calculated beforehand in our DFT code, with the same PAW files. A threshold shift is the vacuum step of a blank, which is the same stack with a layer of HfO₂, less this stack's. The learned potential is poor for open 4f shells, so it melted Y in place of Dy, and only the DFT relaxation tells the two apart. There Dy is trivalent, with its 4f electrons held in the core, so their levels are left out of the gap. The learned potential is poor for open 4f shells, so it melted Y in place of Sm, and only the DFT relaxation tells the two apart. There Sm is trivalent, with its 4f electrons held in the core, so their levels are left out of the gap.", "check_against_measurements": "This method missed its check: for six elements, differences between mean shifts were 0.32 V off, where 0.25 was allowed and predicting no change gives 0.44. That supports a large change's direction, and not its size. The other quantities are unchecked. Measured with Dy alone, in other stacks: about −0.25 V from a 1 nm cap, of which an unknown share reached the interface (Van Elshocht et al., Journal of Vacuum Science and Technology B 27, 209, 2009). No measured shift was compared for Sm.", "limits": "There is no silicon channel, gate metal or fixed charge, and the layer was put at the interface by hand. The potentials have no explicit long-range electrostatics. PET-MAD's energies favour large dipoles more than r²SCAN's do, so it probably exaggerates differences between layers. The slab's free faces can set its gap. The melt's height is fixed by an assumed volume for each oxide, which the added thickness mostly repeats.", "note": "This is one small glass. Its step scatters from glass to glass by 0.6 to 1.2 V, depending on the layer, so only the mean of many is a prediction. A state's shares are as our DFT code divides it among the atoms, and another division would give other shares.", "caution": "Some of these results are doubtful; see the notes after them.", "zero_of_the_shifts": "The blank only adds HfO₂ to HfO₂, which should shift nothing, yet its vacuum step lies 0.26 ± 0.05 V from that of the stack with no layer, for an unknown cause. So the zero of these shifts is unsure by about that much, and those from the blank were mostly more negative than the measured ones.", "threshold_shift_of_all_cells_V": {"mean": -0.524, "standard_error": 0.077, "cells": 128, "mean_from_the_stack_with_no_layer": -0.259}, "r2SCAN": {"vacuum_step_hafnia_less_silica_eV": -1.385, "slab_gap_eV": 3.757, "highest_filled_state_shares": {"O": 0.95, "Si": 0.0, "Hf": 0.02, "Dy": 0.01, "Sm": 0.02}, "lowest_empty_state_shares": {"O": 0.39, "Si": 0.0, "Hf": 0.61, "Dy": 0.0, "Sm": 0.0}, "threshold_shift_V": -0.292, "largest_force_left_eV_per_angstrom": 0.36, "dopants": {"Dy": {"effective_coordination_number": 6.03, "oxygen_bond_angstrom": 2.294, "share_of_its_oxygens_on_Si": 0.31, "share_of_its_oxygens_on_Hf": 0.81}, "Sm": {"effective_coordination_number": 4.7, "oxygen_bond_angstrom": 2.288, "share_of_its_oxygens_on_Si": 0.71, "share_of_its_oxygens_on_Hf": 0.35}}, "Si_O_Si_bridges": 39, "oxygens_on_one_Si": 17, "O_O_bonds": 0}, "structure_from_the_learned_potentials": {"cell_angstrom": [10.5, 10.5, 29.0], "elements": "O O O O Si O O Si Si Si O O Si O O O O Si Si O O O O O Si Si O Si O O O O O Si Si Si O Si Si Si Si O O O O O O Si O O O O O O O O O O Si Si Si O O Si O O Si O O O Si O O O Hf O O Hf O O O Hf O O Hf O Hf Hf O O O O Hf Hf Hf O O O Hf Hf O O O O O O O Hf Hf Hf Hf O O Hf Hf O O O O Hf O O Hf Hf O Hf O Hf O O O Hf O O O O O O Hf O O O O O O Dy Sm O O Dy O Dy O O O O O O Sm O Dy Sm Sm O", "tags": "01001011111001110110111010011010100000000111001001101010000100000110111021211212122221222112111221122222221111111222111112112112121212122222121111111111111111111111", "positions_angstrom": [[6.782, 2.084, 7.329], [4.655, 6.112, 9.786], [2.41, 1.189, 8.127], [6.141, 0.869, 5.09], [0.884, 7.036, 11.537], [6.708, 7.78, 6.358], [0.317, 6.121, 12.753], [8.415, 0.691, 11.649], [10.022, 5.078, 9.58], [9.996, 3.609, 15.401], [4.975, 2.313, 11.838], [4.824, 8.987, 5.211], [7.979, 6.825, 6.776], [6.693, 0.267, 11.672], [3.866, 3.666, 9.902], [7.815, 7.906, 10.797], [10.348, 5.186, 8.012], [2.542, 0.416, 9.61], [8.554, 7.085, 9.69], [9.706, 1.882, 7.732], [0.965, 0.271, 13.334], [8.84, 4.582, 14.717], [8.42, 5.452, 9.738], [5.014, 4.557, 7.527], [5.387, 1.055, 10.898], [10.426, 5.354, 6.396], [1.465, 5.712, 5.944], [3.882, 3.244, 16.588], [2.167, 9.38, 9.15], [2.702, 5.34, 8.222], [4.54, 9.453, 14.195], [10.083, 3.88, 5.84], [8.813, 2.026, 12.373], [9.359, 0.531, 8.566], [7.016, 2.098, 5.717], [4.957, 0.007, 5.818], [5.346, 5.989, 5.268], [6.513, 0.741, 8.187], [1.21, 9.049, 7.85], [5.143, 7.518, 5.878], [9.977, 2.309, 6.186], [2.43, 6.641, 11.216], [0.084, 9.572, 18.486], [0.712, 8.622, 11.76], [9.336, 6.486, 5.901], [7.905, 10.429, 8.205], [4.051, 0.272, 10.403], [2.366, 6.455, 7.095], [0.948, 1.643, 5.851], [3.88, 7.187, 17.983], [6.148, 1.462, 9.563], [7.331, 5.355, 6.965], [8.98, 9.89, 12.494], [8.602, 1.874, 5.377], [1.585, 1.158, 10.623], [1.222, 7.476, 7.64], [6.362, 3.542, 5.316], [3.753, 7.246, 6.741], [2.174, 0.802, 6.531], [4.067, 6.437, 11.288], [5.979, 4.816, 6.246], [10.334, 9.829, 8.125], [5.356, 10.391, 7.416], [4.13, 4.898, 8.843], [1.809, 9.721, 6.502], [10.374, 6.729, 10.161], [3.889, 3.52, 11.535], [3.577, 0.885, 5.71], [9.178, 0.748, 10.181], [2.594, 3.207, 12.435], [0.039, 9.471, 13.019], [8.545, 7.534, 8.096], [7.635, 5.589, 22.084], [9.742, 4.288, 19.499], [2.383, 6.708, 22.38], [2.109, 4.102, 19.643], [4.357, 9.829, 18.187], [9.385, 1.456, 22.382], [9.358, 7.288, 20.216], [7.633, 8.115, 21.892], [5.905, 6.926, 20.088], [4.133, 4.124, 23.48], [4.125, 2.868, 21.897], [5.884, 8.081, 23.843], [2.383, 1.459, 22.382], [2.596, 9.834, 16.069], [5.885, 6.706, 22.375], [4.132, 9.373, 23.478], [2.386, 5.274, 23.91], [0.573, 1.675, 18.023], [9.412, 1.69, 20.304], [0.63, 8.114, 21.894], [3.998, 8.301, 15.742], [0.73, 8.111, 19.728], [3.908, 2.983, 19.791], [5.886, 5.272, 23.904], [0.631, 2.865, 21.899], [2.49, 6.862, 20.245], [6.051, 0.42, 18.412], [5.884, 1.457, 22.38], [9.384, 2.829, 23.852], [2.381, 8.081, 23.85], [5.883, 0.021, 23.907], [2.384, 0.023, 23.908], [4.133, 0.342, 22.088], [7.633, 2.865, 21.896], [10.455, 4.452, 16.729], [7.479, 8.184, 19.794], [9.427, 5.615, 17.954], [0.568, 2.745, 19.737], [4.179, 8.4, 19.709], [3.702, 2.217, 17.867], [5.74, 1.916, 19.937], [0.633, 9.37, 23.479], [7.634, 9.369, 23.477], [9.384, 0.019, 23.908], [4.278, 5.01, 12.16], [7.628, 4.443, 17.835], [5.913, 7.774, 16.317], [9.405, 0.515, 17.522], [4.501, 4.712, 19.046], [7.634, 0.34, 22.09], [9.422, 6.579, 14.256], [2.576, 5.661, 18.477], [9.383, 8.078, 23.846], [7.87, 8.305, 16.353], [2.367, 1.622, 20.22], [7.635, 4.123, 23.477], [7.846, 1.681, 18.127], [9.383, 5.272, 23.906], [9.347, 6.908, 16.223], [0.634, 4.121, 23.483], [2.384, 9.33, 19.815], [5.883, 2.832, 23.848], [8.834, 9.98, 15.973], [0.634, 0.338, 22.089], [0.636, 5.587, 22.09], [2.382, 2.832, 23.854], [9.386, 6.706, 22.377], [4.125, 8.117, 21.894], [3.203, 6.721, 14.953], [4.133, 5.591, 22.089], [9.317, 2.21, 15.909], [4.901, 7.589, 11.952], [0.71, 3.496, 14.328], [7.828, 3.151, 19.704], [0.497, 2.432, 11.988], [2.832, 4.516, 16.734], [5.328, 3.993, 16.424], [2.287, 0.22, 18.13], [0.766, 6.613, 18.326], [2.58, 4.672, 14.32], [3.449, 2.577, 15.166], [7.77, 7.03, 18.106], [5.913, 1.075, 16.56], [10.372, 8.37, 14.164], [7.693, 9.588, 18.22], [0.165, 3.983, 10.471], [2.991, 0.51, 14.327], [5.933, 9.502, 20.092], [5.841, 5.871, 17.737], [7.182, 2.754, 16.234], [6.612, 8.58, 12.586], [7.717, 7.589, 14.216]]}, "structure_after_r2SCAN": {"cell_angstrom": [10.5, 10.5, 29.0], "elements": "O O O O Si O O Si Si Si O O Si O O O O Si Si O O O O O Si Si O Si O O O O O Si Si Si O Si Si Si Si O O O O O O Si O O O O O O O O O O Si Si Si O O Si O O Si O O O Si O O O Hf O O Hf O O O Hf O O Hf O Hf Hf O O O O Hf Hf Hf O O O Hf Hf O O O O O O O Hf Hf Hf Hf O O Hf Hf O O O O Hf O O Hf Hf O Hf O Hf O O O Hf O O O O O O Hf O O O O O O Dy Sm O O Dy O Dy O O O O O O Sm O Dy Sm Sm O", "tags": "01001011111001110110111010011010100000000111001001101010000100000110111021211212122221222112111221122222221111111222111112112112121212122222121111111111111111111111", "positions_angstrom": [[6.782, 2.084, 7.329], [4.728, 6.093, 9.733], [2.41, 1.189, 8.127], [6.141, 0.869, 5.09], [0.922, 7.064, 11.39], [6.708, 7.78, 6.358], [0.599, 6.096, 12.662], [8.297, 0.681, 11.617], [9.921, 5.085, 9.546], [10.124, 3.69, 15.245], [4.943, 2.32, 11.815], [4.824, 8.987, 5.211], [7.979, 6.825, 6.776], [6.623, 0.267, 11.593], [3.889, 3.625, 9.826], [7.716, 7.954, 10.712], [10.348, 5.186, 8.012], [2.512, 0.405, 9.595], [8.479, 7.095, 9.675], [9.706, 1.882, 7.732], [0.8, 0.33, 13.136], [8.941, 4.571, 14.474], [8.326, 5.462, 9.696], [5.014, 4.557, 7.527], [5.346, 1.066, 10.857], [10.426, 5.354, 6.396], [1.465, 5.712, 5.944], [4.065, 3.232, 15.988], [2.185, 9.366, 9.129], [2.702, 5.34, 8.222], [4.597, 9.556, 13.75], [10.083, 3.88, 5.84], [8.512, 1.996, 12.469], [9.359, 0.531, 8.566], [7.016, 2.098, 5.717], [4.957, 0.007, 5.818], [5.346, 5.989, 5.268], [6.513, 0.741, 8.187], [1.21, 9.049, 7.85], [5.143, 7.518, 5.878], [9.977, 2.309, 6.186], [2.42, 6.669, 10.913], [0.1, 9.639, 17.902], [0.684, 8.64, 11.6], [9.336, 6.486, 5.901], [7.905, 10.429, 8.205], [4.005, 0.274, 10.422], [2.366, 6.455, 7.095], [0.948, 1.643, 5.851], [3.948, 7.17, 17.37], [6.089, 1.491, 9.527], [7.331, 5.355, 6.965], [8.912, 9.866, 12.361], [8.602, 1.874, 5.377], [1.542, 1.108, 10.606], [1.222, 7.476, 7.64], [6.362, 3.542, 5.316], [3.753, 7.246, 6.741], [2.174, 0.802, 6.531], [4.025, 6.444, 11.161], [5.979, 4.816, 6.246], [10.334, 9.829, 8.125], [5.356, 10.391, 7.416], [4.13, 4.898, 8.843], [1.809, 9.721, 6.502], [10.285, 6.711, 10.152], [3.841, 3.502, 11.442], [3.577, 0.885, 5.71], [9.133, 0.854, 10.184], [2.497, 3.172, 12.203], [-0.025, 9.479, 12.858], [8.545, 7.534, 8.096], [7.646, 5.59, 21.421], [9.698, 4.334, 19.131], [2.394, 6.709, 21.718], [2.149, 4.139, 18.988], [4.362, 9.714, 17.416], [9.396, 1.457, 21.719], [9.37, 7.201, 19.478], [7.643, 8.116, 21.229], [5.887, 6.983, 19.509], [4.144, 4.125, 22.818], [4.136, 2.869, 21.234], [5.894, 8.082, 23.18], [2.393, 1.46, 21.719], [2.566, 10.012, 15.484], [5.896, 6.708, 21.712], [4.143, 9.374, 22.815], [2.396, 5.275, 23.247], [0.632, 1.747, 17.433], [9.408, 1.645, 19.557], [0.641, 8.115, 21.231], [3.998, 8.51, 15.394], [0.78, 8.182, 19.095], [3.943, 3.019, 19.165], [5.897, 5.273, 23.241], [0.642, 2.866, 21.236], [2.542, 6.888, 19.609], [5.99, 0.465, 17.701], [5.895, 1.458, 21.717], [9.395, 2.83, 23.189], [2.392, 8.082, 23.187], [5.894, 0.022, 23.244], [2.395, 0.024, 23.245], [4.144, 0.343, 21.425], [7.644, 2.866, 21.233], [10.597, 4.54, 16.539], [7.42, 8.285, 19.204], [9.361, 5.788, 17.709], [0.567, 2.837, 19.108], [4.183, 8.38, 19.068], [3.869, 2.174, 17.251], [5.736, 1.899, 19.332], [0.644, 9.371, 22.816], [7.645, 9.37, 22.814], [9.395, 0.02, 23.246], [4.166, 5.016, 12.064], [7.729, 4.613, 17.372], [5.987, 7.93, 15.671], [9.393, 0.64, 17.06], [4.581, 4.722, 18.431], [7.645, 0.341, 21.427], [9.559, 6.526, 14.053], [2.58, 5.696, 17.825], [9.393, 8.079, 23.184], [7.944, 8.4, 15.879], [2.381, 1.667, 19.576], [7.646, 4.124, 22.814], [7.676, 1.76, 17.387], [9.393, 5.273, 23.243], [9.43, 6.978, 15.952], [0.645, 4.122, 22.82], [2.425, 9.374, 19.175], [5.893, 2.833, 23.185], [8.783, 10.153, 15.464], [0.645, 0.339, 21.426], [0.646, 5.588, 21.427], [2.393, 2.833, 23.191], [9.396, 6.707, 21.714], [4.136, 8.118, 21.231], [3.165, 6.901, 14.628], [4.143, 5.592, 21.426], [9.448, 2.255, 15.584], [4.758, 7.608, 11.868], [0.797, 3.547, 14.136], [7.775, 3.155, 19.018], [0.322, 2.428, 11.977], [3.04, 4.521, 16.16], [5.554, 3.897, 15.877], [2.287, 0.298, 17.527], [0.857, 6.73, 17.73], [2.541, 4.887, 13.94], [3.63, 2.652, 14.56], [7.655, 7.151, 17.566], [5.902, 0.859, 15.76], [10.397, 8.374, 13.993], [7.722, 9.712, 17.71], [0.018, 3.966, 10.425], [3.04, 0.651, 13.657], [5.857, 9.566, 19.423], [5.883, 5.852, 17.057], [7.229, 2.479, 15.147], [6.462, 8.608, 12.606], [7.865, 7.454, 13.896]]}, "notes_on_the_results": {"known_limit": "Where our DFT code holds a lanthanide's 4f shell in the core, it uses pslibrary's PAW files with an added f projector. That projector was set by agreement with VASP, so a repeat in VASP isn't wholly independent. "}, "run_times": ["melt and quench of 2 cells with the learned potential PET-MAD, 64 runs (164 atoms): 3,714 to 6,602 s each on 4 vCPUs (AMD EPYC).", "r²SCAN relaxation in our DFT code, 128 runs (164 atoms): 125 to 1,239 s each on 16 vCPUs (AMD EPYC, Intel Xeon).", "HSE06 single point in our DFT code, 4 runs (164 atoms): 522 to 854 s each on 16 vCPUs (AMD EPYC, Intel Xeon)."]}